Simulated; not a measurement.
{"formula": "Sr2FeN2", "space_group": "C2/m", "property": "relaxed structure and formation energy", "method": {"name": "r²SCAN", "program": "dft", "known_error": "On compounds other than oxides and halides in our tests, it missed measured formation enthalpies by 0.06 eV per atom and volumes by 1.6% on average. Its competing phases and elements may have used any of our builds. Put on one zero, their energies agreed within 0.13 meV per atom in nine of ten, but about one magnetic run in fifty ended in another state."}, "notes": ["A learned potential took the relaxation's first steps, and DFT finished it. No distortion of lower symmetry was looked for, except any that an order of spins or orbitals brings, so the crystal may be unstable against one.", "The hull is built from a list of measured and predicted phases of these elements, in the same method. Most of those were relaxed by a learned potential and then loosely by DFT, which in a few left the potential's cell as it was.", "In our tests the cohesive energies of 22 transition metals missed by 0.4 eV per atom on average, and a compound carries its elements' errors in proportion.", "A label such as Sr1 counts that element's sites, in the structure's order.", "Its gap is called direct or indirect in the zone of the magnetic cell, which is twice as large as the crystal's primitive cell and folds its bands.", "r²SCAN can choose the wrong magnetic order, or give one to a crystal that really has none.", "r²SCAN puts the magnetic metals Cr, Fe and Co too low in energy beside many of their compounds, so this crystal's energy above the hull may be too high."], "caution": "Some of these results are doubtful; see the notes after them.", "structure": {"cell": {"a": 11.422, "b": 5.312, "c": 7.218, "beta": 123.26}, "sites": [["Sr", "4i", 0.0478, 0, 0.279], ["Sr", "4i", 0.3189, 0, 0.9066], ["Fe", "4i", 0.3738, 0, 0.3742], ["N", "4i", 0.1924, 0, 0.1182], ["N", "4i", 0.4808, 0, 0.6853]], "relaxed_in": "r²SCAN", "before_relaxation": {"source": "a calculated one from the Alexandria database", "space_group": "C2/m", "cell": {"a": 11.438, "b": 5.309, "c": 7.132, "beta": 123.17}, "sites": [["Sr", "4i", 0.0485, 0, 0.2874], ["Sr", "4i", 0.3163, 0, 0.8982], ["Fe", "4i", 0.3762, 0, 0.3709], ["N", "4i", 0.1973, 0, 0.1292], ["N", "4i", 0.4826, 0, 0.6846]]}}, "values": {"formation_energy_eV_per_atom": -0.738, "energy_above_hull_meV_per_atom": 14, "cohesive_energy_eV_per_atom": 4.3, "band_gap_eV": 0.73, "gap_is_direct": false, "least_direct_gap_eV": 0.81, "density_g_per_cm3": 4.7, "volume_Å3_per_atom": 18.31, "magnetic_order": "antiferromagnetic", "kind_of_order_is_decided_in_this_method": true, "net_moment_μB_per_formula_unit": 0.0, "dimensions_of_bonding": 3, "is_polar": false, "nearest_neighbours_Å": {"Fe–N": 1.87, "Sr–N": 2.49}, "neighbours": {"Sr1": "4 N (1 at 2.49, 1 at 2.67 and 2 at 2.71 Å) [SrN₄, with angles of 90, 93, 101 and 158°]", "Sr2": "5 N (4 at 2.55 to 2.66 and 1 at 3.04 Å) [distorted SrN₅ square pyramid]", "Fe": "3 N (1 at 1.87, 1 at 1.88 and 1 at 1.93 Å) and 1 Fe at 2.42 Å [FeN₃, flat, with angles of 101, 114 and 145°]", "N1": "1 Fe at 1.87 Å and 5 Sr at 2.49 to 2.67 Å", "N2": "2 Fe at 1.88 and 1.93 Å (79° apart) and 4 Sr (1 at 2.55, 2 at 2.71 and 1 at 3.04 Å)"}, "shortest_distances_of_other_pairs_Å": {"Sr–Fe": 3.08, "Sr–Sr": 3.55}, "lowest_mixture_of_other_formulas": [{"formula": "Sr3FeN3", "space_group": "P6_3/m", "share_of_atoms": 0.933, "formation_energy_eV_per_atom": -0.805, "structure_is_from": "the Materials Project"}, {"formula": "Fe", "share_of_atoms": 0.067}], "energy_above_that_mixture_meV_per_atom": 14}, "notes_on_the_results": {"notes": ["Through its 4 N, Sr1 shares edges with 5 Sr, and corners with 4 Sr (Sr–N–Sr 87 to 174°) and 6 Fe. Through its 5 N, Sr2 shares edges with 7 Sr and 1 Fe, and corners with 4 Sr (Sr–N–Sr 87 to 174°) and 5 Fe. Through its 3 N, Fe shares edges with 1 Sr and 1 Fe, and corners with 11 Sr.", "The formation energy is relative to fcc Sr (ferromagnetic in r²SCAN, unlike the real metal; the moments lower that metal by about 8 meV per Sr atom), ferromagnetic bcc Fe and N₂ molecules.", "Another structure of this formula, one from the Materials Project in space group P-1, lies 2 meV per atom below the crystal, which counts as a tie, and has nearly the same volume.", "The relaxed crystal is itself among the listed phases, one built by analogy with a form of Ca₂FeN₂.", "Without a U, the gap in r²SCAN of a compound with moments on an open d shell can be several times too narrow."]}, "run_times": {"relaxation_and_ground_state": ["The learned potential PET-OMat, first guess at the structure, which DFT may not use (10 atoms): 10 s on 4 vCPUs (AMD EPYC).", "r²SCAN single point, 2 runs (10 atoms): 13 s (256 k-points, light settings) and 15 s (60 k-points, spin-polarised) on 4 vCPUs (AMD EPYC).", "r²SCAN single point, 32 runs (spin-polarised): from 8 s (10 atoms, 256 k-points, light settings) to 31 s (40 atoms, 64 k-points, light settings) on 16 vCPUs, summing to 8.2 min.", "r²SCAN relaxation, 4 runs (spin-polarised, 6 steps): from 16 s (20 atoms, 54 k-points) to 28 s (20 atoms, 60 k-points) on 16 vCPUs (AMD EPYC), summing to 81 s.", "r²SCAN single point with band energies, 3 runs (20 atoms, 120 k-points, spin-polarised): from 17 s (bands at 33 k-points) to 38 s (bands at 110 k-points) on 16 vCPUs (AMD EPYC), summing to 78 s.", "Together these used 2.9 vCPU-hours."]}}